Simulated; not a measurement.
{"material": "amorphous SiO₂/largely crystalline HfO₂ with an oxide layer of 50% Ca and 50% Na", "family": "dipole layers between amorphous silica and largely crystalline hafnia", "design": {"dopant": "Na", "codopant": "Ca", "share": 50}, "added_cations_1e14_per_cm2": {"Ca": 3.63, "Na": 3.63}, "method": "Learned potentials made this structure. NEP89 quenched the two films, and PET-MAD relaxed them, and then, with every mass set to 25 u, melted the middle of the stack at 5000 K, held it at 3200 K for 4.5 ps, cooled it to 1400 K in 9 ps and then to 100 K, and relaxed it. r²SCAN at 500 eV (PAW, Γ point, dipole correction) then relaxed it for up to 12 steps, towards 0.12 eV/Å. Atoms tagged 0 stayed where the potentials put them, and those tagged 2 moved as one body. The undoped stacks' and crystalline oxides' values were calculated beforehand in the DFT code, with the same PAW files. A threshold shift is the vacuum step of a blank, which is the same stack with a layer of HfO₂, less this stack's.", "check_against_measurements": "This method missed its check: for six elements, differences between mean shifts were 0.32 V off, where 0.25 was allowed and predicting no change gives 0.44. That supports a large change's direction, and not its size. The other quantities are unchecked. No measured shift was compared for Ca. No measured shift was compared for Na.", "limits": "There is no silicon channel, gate metal or fixed charge, and the layer was put at the interface by hand. The potentials have no explicit long-range electrostatics. PET-MAD's energies favour large dipoles more than r²SCAN's do, so it probably exaggerates differences between layers. The slab's free faces can set its gap. The melt's height is fixed by an assumed volume for each oxide, which the added thickness mostly repeats.", "note": "This is one small glass. Its step scatters from glass to glass by 0.6 to 1.2 V, depending on the layer, so only the mean of many is a prediction. A state's shares are as the DFT code divides it among the atoms, and another division would give other shares.", "zero_of_the_shifts": "The blank only adds HfO₂ to HfO₂, which should shift nothing, yet its vacuum step lies 0.26 ± 0.05 V from that of the stack with no layer, for an unknown cause. So the zero of these shifts is unsure by about that much, and those from the blank were mostly more negative than the measured ones.", "threshold_shift_of_all_cells_V": {"mean": -1.185, "standard_error": 0.087, "cells": 128, "mean_from_the_stack_with_no_layer": -0.92}, "r2SCAN": {"vacuum_step_hafnia_less_silica_eV": 1.904, "slab_gap_eV": 2.4, "highest_filled_state_shares": {"Si": 0.0, "O": 0.96, "Hf": 0.04, "Ca": 0.0, "Na": 0.0}, "lowest_empty_state_shares": {"Si": 0.3, "O": 0.65, "Hf": 0.0, "Ca": 0.0, "Na": 0.05}, "threshold_shift_V": -3.53, "largest_force_left_eV_per_angstrom": 0.245, "dopants": {"Ca": {"effective_coordination_number": 3.8, "oxygen_bond_angstrom": 2.294, "share_of_its_oxygens_on_Si": 0.54, "share_of_its_oxygens_on_Hf": 0.62}, "Na": {"effective_coordination_number": 3.95, "oxygen_bond_angstrom": 2.336, "share_of_its_oxygens_on_Si": 0.8, "share_of_its_oxygens_on_Hf": 0.2}}, "Si_O_Si_bridges": 44, "oxygens_on_one_Si": 9, "O_O_bonds": 0}, "structure_from_the_learned_potentials": {"cell_angstrom": [10.5, 10.5, 29.0], "elements": "Si Si O O Si O O Si O Si Si Si O O O O Si Si O O O O Si O O O O O Si O Si O O O O O Si O Si O Si O O O O O O O O O Si O Si Si Si Si O Si O O O O O Si Si O O O O O O Si O O O O O O Hf O O O O O Hf O O Hf O Hf O O Hf O O O Hf Hf O Hf Hf O O Hf O O O O Hf Hf O Hf Hf Hf O O O O Hf O O O O O O O Hf O Hf Hf O O Hf O O O O Hf Hf Hf O Hf O O O O O O Ca O Na Na Na Na O Ca Ca Ca", "tags": "10011110111001011101001010100101101010011100011111101000111000010011101011221221211222222111112112122221121222212121111222111111212221212121112211111111111111", "positions_angstrom": [[9.082, 2.504, 15.968], [10.06, 7.42, 6.573], [2.42, 7.739, 7.712], [3.684, 8.159, 10.055], [0.438, 3.06, 13.624], [0.596, 3.501, 9.662], [5.297, 4.908, 12.557], [6.4, 3.985, 7.12], [6.95, 0.62, 11.361], [2.785, 3.036, 12.406], [5.15, 3.869, 11.335], [7.18, 6.887, 6.267], [9.618, 8.591, 7.625], [5.964, 10.438, 13.778], [2.889, 2.609, 8.636], [0.997, 9.366, 10.399], [0.072, 4.417, 10.967], [7.85, 3.499, 9.756], [6.654, 5.325, 6.177], [0.263, 6.012, 10.916], [2.307, 5.9, 5.916], [6.117, 7.909, 5.537], [4.683, 6.207, 13.409], [0.992, 3.598, 7.11], [4.301, 4.575, 10.134], [8.722, 7.001, 5.708], [2.912, 4.401, 16.324], [6.251, 1.048, 8.684], [8.091, 9.01, 7.99], [8.298, 1.065, 16.051], [3.432, 8.661, 8.562], [1.945, 0.938, 10.905], [1.655, 2.038, 13.115], [0.709, 1.144, 8.557], [6.544, 3.405, 10.719], [4.889, 4.062, 7.689], [2.766, 4.446, 14.788], [2.571, 5.163, 8.39], [4.986, 8.916, 6.162], [3.176, 9.634, 12.22], [1.572, 0.154, 9.505], [3.522, 3.307, 13.912], [0.806, 8.001, 5.669], [0.138, 6.085, 7.334], [6.625, 2.439, 6.539], [8.175, 9.241, 12.871], [8.386, 1.96, 9.6], [0.63, 9.802, 13.048], [10.123, 3.6, 12.357], [8.923, 4.463, 10.394], [4.209, 8.535, 11.564], [2.778, 10.134, 8.555], [1.595, 10.086, 11.852], [1.266, 2.675, 8.445], [3.678, 4.028, 8.756], [6.469, 0.862, 7.059], [3.978, 7.118, 12.251], [6.779, 9.904, 12.496], [4.213, 2.552, 11.723], [7.447, 4.266, 8.319], [7.717, 10.283, 7.003], [4.834, 8.659, 7.768], [3.55, 8.438, 5.475], [7.386, 0.683, 9.832], [1.484, 5.181, 7.165], [7.299, 7.582, 7.753], [2.035, 4.202, 11.672], [7.998, 9.666, 9.466], [10.032, 2.218, 14.653], [5.354, 0.035, 6.134], [5.74, 8.939, 11.606], [2.321, 7.546, 6.097], [2.138, 9.558, 17.922], [8.45, 8.032, 15.961], [3.69, 4.359, 23.474], [6.135, 7.853, 23.522], [10.073, 0.931, 19.535], [6.455, 6.101, 21.71], [7.572, 0.854, 21.99], [10.128, 7.897, 19.509], [3.734, 6.098, 21.513], [7.25, 9.666, 17.9], [4.921, 4.364, 19.726], [8.989, 9.601, 21.513], [7.572, 4.352, 21.996], [8.943, 7.854, 23.47], [3.689, 0.854, 23.465], [2.323, 7.85, 21.991], [6.13, 0.849, 23.514], [3.401, 4.34, 18.259], [4.063, 0.591, 16.048], [9.824, 2.552, 17.458], [0.729, 9.658, 19.362], [10.118, 4.253, 19.462], [8.936, 0.856, 23.466], [9.735, 6.093, 17.798], [3.37, 7.808, 18.429], [10.237, 6.101, 23.099], [2.052, 7.898, 19.947], [2.324, 4.353, 21.996], [4.988, 9.599, 23.093], [6.454, 2.604, 21.707], [1.209, 9.602, 21.712], [8.534, 4.37, 18.186], [4.834, 0.756, 19.417], [6.134, 4.348, 23.525], [4.49, 6.125, 17.96], [8.982, 2.607, 21.513], [4.986, 6.1, 23.101], [2.32, 0.853, 21.994], [3.733, 2.609, 21.515], [0.599, 6.117, 19.451], [7.575, 7.851, 21.995], [5.873, 2.563, 19.466], [1.204, 6.101, 21.704], [4.858, 7.803, 19.849], [8.432, 3.998, 15.939], [4.698, 9.229, 17.795], [0.81, 2.54, 19.409], [8.941, 4.359, 23.471], [3.736, 9.599, 21.509], [1.203, 2.602, 21.704], [7.287, 0.777, 19.901], [9.813, 9.678, 17.773], [4.566, 2.697, 17.912], [2.079, 4.33, 19.852], [3.429, 0.844, 17.898], [2.052, 0.824, 19.89], [10.236, 9.601, 23.1], [5.974, 6.096, 19.428], [0.885, 7.849, 23.521], [0.879, 0.853, 23.523], [4.985, 2.602, 23.1], [7.221, 6.023, 17.779], [0.884, 4.349, 23.521], [7.385, 4.46, 19.875], [3.692, 7.852, 23.464], [5.93, 9.526, 19.469], [10.234, 2.602, 23.098], [8.652, 7.933, 18.004], [7.358, 2.599, 18.121], [8.523, 0.806, 18.223], [6.459, 9.6, 21.702], [8.982, 6.104, 21.513], [2.067, 2.449, 17.917], [1.953, 6.26, 18.005], [1.141, 4.301, 14.452], [5.777, 6.883, 14.307], [7.434, 6.104, 15.49], [3.318, 5.845, 14.224], [9.873, 8.089, 11.794], [0.741, 5.85, 16.185], [9.217, 6.277, 9.234], [2.475, 6.169, 10.693], [7.366, 7.834, 19.762], [5.983, 9.717, 15.976], [9.384, 9.82, 14.732], [4.011, 0.94, 13.98]]}, "structure_after_r2SCAN": {"cell_angstrom": [10.5, 10.5, 29.0], "elements": "Si Si O O Si O O Si O Si Si Si O O O O Si Si O O O O Si O O O O O Si O Si O O O O O Si O Si O Si O O O O O O O O O Si O Si Si Si Si O Si O O O O O Si Si O O O O O O Si O O O O O O Hf O O O O O Hf O O Hf O Hf O O Hf O O O Hf Hf O Hf Hf O O Hf O O O O Hf Hf O Hf Hf Hf O O O O Hf O O O O O O O Hf O Hf Hf O O Hf O O O O Hf Hf Hf O Hf O O O O O O Ca O Na Na Na Na O Ca Ca Ca", "tags": "10011110111001011101001010100101101010011100011111101000111000010011101011221221211222222111112112122221121222212121111222111111212221212121112211111111111111", "positions_angstrom": [[9.006, 1.985, 15.843], [10.06, 7.42, 6.573], [2.42, 7.739, 7.712], [3.658, 8.073, 10.036], [0.413, 2.832, 13.649], [0.532, 3.481, 9.624], [5.251, 4.815, 12.565], [6.4, 3.985, 7.12], [6.934, 0.544, 11.379], [2.718, 2.83, 12.251], [5.104, 3.817, 11.308], [7.18, 6.887, 6.267], [9.618, 8.591, 7.625], [5.799, 10.289, 13.714], [2.889, 2.609, 8.636], [0.951, 9.311, 10.313], [0.127, 4.326, 11.039], [7.847, 3.486, 9.775], [6.654, 5.325, 6.177], [0.274, 5.936, 10.994], [2.307, 5.9, 5.916], [6.117, 7.909, 5.537], [4.616, 6.075, 13.475], [0.992, 3.598, 7.11], [4.289, 4.605, 10.126], [8.722, 7.001, 5.708], [3.387, 3.707, 16.141], [6.251, 1.048, 8.684], [8.091, 9.01, 7.99], [8.298, 0.504, 15.878], [3.432, 8.661, 8.562], [1.919, 0.847, 10.904], [1.617, 1.853, 13.043], [0.709, 1.144, 8.557], [6.507, 3.385, 10.682], [4.889, 4.062, 7.689], [2.824, 4.142, 14.771], [2.571, 5.163, 8.39], [4.986, 8.916, 6.162], [3.124, 9.514, 12.17], [1.544, 0.121, 9.485], [3.509, 3.139, 13.683], [0.806, 8.001, 5.669], [0.138, 6.085, 7.334], [6.625, 2.439, 6.539], [8.07, 9.087, 12.907], [8.366, 1.938, 9.618], [0.579, 9.571, 12.975], [10.126, 3.516, 12.42], [8.925, 4.408, 10.454], [4.188, 8.428, 11.559], [2.778, 10.134, 8.555], [1.549, 9.946, 11.812], [1.266, 2.675, 8.445], [3.678, 4.028, 8.756], [6.469, 0.862, 7.059], [3.956, 7.034, 12.313], [6.71, 9.798, 12.494], [4.15, 2.477, 11.495], [7.447, 4.266, 8.319], [7.717, 10.283, 7.003], [4.834, 8.659, 7.768], [3.55, 8.438, 5.475], [7.368, 0.664, 9.855], [1.484, 5.181, 7.165], [7.299, 7.582, 7.753], [1.932, 4.026, 11.567], [7.994, 9.66, 9.458], [9.983, 1.88, 14.523], [5.354, 0.035, 6.134], [5.716, 8.841, 11.53], [2.321, 7.546, 6.097], [2.191, 8.912, 17.849], [8.78, 7.236, 15.827], [3.873, 3.727, 23.38], [6.318, 7.222, 23.428], [10.199, 0.342, 19.362], [6.638, 5.47, 21.615], [7.755, 0.222, 21.895], [10.247, 7.277, 19.373], [3.917, 5.467, 21.419], [7.325, 9.034, 17.711], [5.023, 3.742, 19.611], [9.172, 8.969, 21.418], [7.755, 3.721, 21.901], [9.126, 7.222, 23.376], [3.872, 0.223, 23.37], [2.506, 7.219, 21.897], [6.313, 0.217, 23.42], [3.522, 3.708, 18.157], [3.977, 0.004, 16.025], [9.811, 1.986, 17.276], [0.806, 9.036, 19.269], [10.233, 3.597, 19.355], [9.12, 0.224, 23.372], [9.824, 5.447, 17.766], [3.468, 7.185, 18.321], [10.42, 5.47, 23.004], [2.169, 7.214, 19.837], [2.506, 3.721, 21.902], [5.171, 8.968, 22.999], [6.637, 1.972, 21.613], [1.392, 8.97, 21.617], [8.624, 3.757, 18.107], [4.966, 0.129, 19.41], [6.317, 3.717, 23.431], [4.601, 5.512, 17.879], [9.165, 1.975, 21.419], [5.169, 5.468, 23.007], [2.503, 0.222, 21.9], [3.916, 1.978, 21.421], [0.744, 5.47, 19.33], [7.758, 7.219, 21.901], [5.98, 1.936, 19.426], [1.387, 5.469, 21.61], [4.97, 7.198, 19.732], [8.302, 3.451, 15.862], [4.743, 8.691, 17.742], [0.937, 1.945, 19.405], [9.124, 3.727, 23.377], [3.919, 8.967, 21.415], [1.386, 1.97, 21.61], [7.452, 0.116, 19.788], [9.887, 9.065, 17.632], [4.649, 2.018, 17.888], [2.208, 3.753, 19.764], [3.495, 0.227, 17.945], [2.191, 0.188, 19.787], [10.419, 8.969, 23.006], [6.068, 5.487, 19.368], [1.068, 7.218, 23.427], [1.062, 0.222, 23.429], [5.168, 1.97, 23.006], [7.314, 5.464, 17.706], [1.067, 3.718, 23.427], [7.503, 3.849, 19.783], [3.876, 7.221, 23.369], [6.064, 8.905, 19.37], [10.417, 1.97, 23.004], [8.757, 7.293, 17.933], [7.417, 1.973, 18.045], [8.611, 0.202, 18.092], [6.642, 8.968, 21.607], [9.166, 5.472, 21.419], [2.144, 1.896, 17.86], [2.04, 5.613, 17.812], [1.179, 3.982, 14.562], [5.686, 6.733, 14.425], [7.341, 5.543, 15.463], [3.246, 5.622, 14.258], [9.797, 7.967, 11.848], [0.508, 5.845, 16.006], [9.283, 6.221, 9.305], [2.466, 6.091, 10.769], [7.497, 7.233, 19.673], [5.849, 9.215, 15.851], [9.397, 9.255, 14.826], [3.889, 0.801, 14.131]]}, "run_times": ["melt and quench of 2 cells with the learned potential PET-MAD, 64 runs (158 atoms): 2,185 to 5,118 s each on 4 vCPUs (AMD EPYC, Intel Xeon).", "r²SCAN relaxation, 128 runs (158 atoms): 114 to 1,376 s each on 16 vCPUs (AMD EPYC, Intel Xeon).", "HSE06 single point, 4 runs (158 atoms): 381 to 628 s each on 16 vCPUs (AMD EPYC)."]}